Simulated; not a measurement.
{"formula": "Ba2Sr3CaMg2Si4O16", "space_group": "P3m1", "property": "Bader charges", "method": {"name": "r²SCAN, with Bader's analysis of the density", "program": "our DFT code", "known_error": "In our tests on over 100 crystals, our DFT code's and VASP's mean charges of an element differed by 0.01 e in the median, and by about 0.3 e at most, in perchlorates, where our DFT code's match a calculation with all the electrons."}, "notes": ["A Bader charge is not an oxidation state: in a salt it's usually smaller, and in an alloy it also counts how the atoms share the space.", "Our own script averages the atoms' charges, and gives any maximum of the density on a bond between two like atoms of a non-metal or metalloid to those atoms.", "The remaining notes are on the crystal's structure and ground state.", "The gap in r²SCAN is typically 20 to 30% too narrow, by our tests."], "structure": {"cell": {"a": 5.48, "c": 13.924}, "sites": [["Ba", "1a", 0, 0, 0], ["Ba", "1a", 0, 0, 0.4973], ["Sr", "1b", "1/3", "2/3", 0.1703], ["Sr", "1b", "1/3", "2/3", 0.6682], ["Sr", "1c", "2/3", "1/3", 0.8289], ["Ca", "1c", "2/3", "1/3", 0.3314], ["Mg", "1a", 0, 0, 0.2506], ["Mg", "1a", 0, 0, 0.7471], ["Si", "1b", "1/3", "2/3", 0.3853], ["Si", "1b", "1/3", "2/3", 0.8843], ["Si", "1c", "2/3", "1/3", 0.1157], ["Si", "1c", "2/3", "1/3", 0.6093], ["O", "1b", "1/3", "2/3", 0.5], ["O", "1b", "1/3", "2/3", 0.9991], ["O", "1c", "2/3", "1/3", 0.0006], ["O", "1c", "2/3", "1/3", 0.4935], ["O", "3d", 0.175, 0.825, 0.3382], ["O", "3d", 0.1748, 0.8252, 0.8369], ["O", "3d", 0.8248, 0.1752, 0.163], ["O", "3d", 0.8248, 0.1752, 0.6573]], "relaxed_in": "r²SCAN", "starting_structure": "a calculated one from the Materials Project"}, "values": {"mean_charges_e": {"Ba": 1.62, "Sr": 1.62, "Ca": 1.63, "Mg": 1.77, "Si": 3.3, "O": -1.65}, "mean_basin_volumes_Å3": {"Ba": 22.6, "Sr": 15.7, "Ca": 12.5, "Mg": 4.5, "Si": 2.8, "O": 14.8}}, "ground_state": {"method": "r²SCAN", "program": "our DFT code", "energy_above_hull_meV_per_atom": 7, "magnetic_order": "none"}, "run_times": {"this_property": ["Our DFT code, r²SCAN single point with Bader charges (28 atoms, 144 k-points): 19 s on 16 vCPUs (AMD EPYC)."]}}